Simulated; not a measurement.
{"formula": "K2LiBi", "space_group": "Cmcm", "property": "effective masses", "method": {"name": "r²SCAN+rVV10 without spin–orbit coupling or phonons, as the bare bands' conductivity masses, averaged over each edge's carriers at 300 K", "program": "The DFT code and BoltzTraP2 26.3.1"}, "notes": ["A carrier's mass is the harmonic mean over directions.", "The distance to the next band is the least at one k-point, among the states within 0.1 eV of the edge.", "Spin–orbit coupling on its heavy atoms can change the masses markedly.", "Coordinates of k are in the reciprocal axes of the conventional cell.", "The remaining notes are on the crystal's structure and ground state.", "The ground state's two gaps alone don't show whether spin–orbit coupling has inverted the bands.", "Without spin–orbit coupling, the gap in r²SCAN+rVV10 of a compound of Pb, Bi or Po can be far wider than the real one, as it is in PbTe and Bi₂Te₃.", "With spin–orbit coupling a gap in r²SCAN+rVV10 is usually too narrow, unless the bands are inverted, so it needn't be nearer the real one than the gap without."], "caution": "Some of these results are doubtful; see the notes after them.", "structure": {"cell": {"a": 10.623, "b": 8.719, "c": 6.327}, "sites": [["K", "8g", 0.1689, 0.3654, 0.25], ["Li", "4a", 0, 0, 0], ["Bi", "4c", 0, 0.744, 0.25]], "relaxed_in": "r²SCAN+rVV10", "starting_structure": "a calculated one from the Alexandria database"}, "values": {"electron_mass_mₑ": 0.15, "electron_masses_by_direction_mₑ": {"along a": 0.15, "along c": 0.15, "along b": 0.16}, "electron_density_of_states_mass_mₑ": 0.14, "effective_density_of_conduction_states_at_300_K_per_cm3": 1.4e+18, "conduction_bottom_at": "Γ", "distance_to_the_next_conduction_band_eV": 0.75, "hole_mass_mₑ": 2.1, "hole_masses_by_direction_mₑ": {"along a": 1.4, "along c": 2.2, "along b": 4.7}, "hole_density_of_states_mass_mₑ": 2.7, "effective_density_of_valence_states_at_300_K_per_cm3": 1.1e+20, "valence_top_at": "zone-boundary point k = (1, 0, 0)", "distance_to_the_next_valence_band_eV": 0.06}, "ground_state": {"method": "r²SCAN+rVV10", "program": "dft", "energy_above_hull_meV_per_atom": 5, "magnetic_order": "none"}, "notes_on_the_results": {"notes": ["Spin–orbit coupling may invert these bands, which would make these masses false."], "on_the_method": {"known_error": "Spin–orbit coupling takes much of this crystal's gap, so these masses can be far off, which our tests don't cover."}}, "run_times": {"this_property": ["r²SCAN+rVV10 single point with band energies (8 atoms, 105 k-points, bands at 39 k-points): 16 s on 4 vCPUs (Intel Xeon).", "r²SCAN+rVV10 single point with band energies, 5 runs (8 atoms, 105 k-points): from 9 s (bands at 261 k-points) to 17 s (bands at 320 k-points) on 16 vCPUs (Intel Xeon), summing to 60 s.", "BoltzTraP2, band interpolation and Boltzmann transport (8 atoms, 6 bands, 585 irreducible k-points): 15 s on 4 vCPUs (AMD EPYC).", "Together these used 18 vCPU-minutes."]}}